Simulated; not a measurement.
{"formula": "Ti2IrGa", "space_group": "Cmmm", "property": "Mössbauer parameters", "of": {"nucleus": "193Ir"}, "method": {"name": "r²SCAN", "program": "dft", "known_error": "These runs use the DFT code's usual PAW data, as the ground state did."}, "notes": ["The hyperfine field rests on the calculated magnetic order, leaves out its orbital and dipolar parts, which can be as large, and isn't given as a value. It has hardly been tested at this nucleus, and may be several times off.", "Spin–orbit coupling is left out, which can move the gradients at and beside Ir. In our tests it moved some heavy elements' by next to nothing, and Bi's in Bi₂Se₃ by over half.", "The gradients are those of the magnetic state, whose order, uneven filling of the orbitals or slight distortion can give a site a gradient or an asymmetry that the structure's symmetry forbids.", "Where the asymmetry is near 1, the signs and Vzz's axis say little."], "caution": "The crystal's structure or ground state is in some doubt; see the notes after the results.", "values": {"sites": {"Ir": {"isomer_shift_mm_per_s": 1.26, "quadrupole_splitting_mm_per_s": 1.5, "Vzz_1e21_V_per_m2": 8.59, "asymmetry": 0.93, "Vzz_axis": "along a (towards a neighbouring Ga)", "contact_hyperfine_field_T": null}}}, "structure": {"cell": {"a": 5.55, "b": 7.543, "c": 2.888}, "sites": [["Ti", "4e", 0.25, 0.25, 0], ["Ir", "2c", 0.5, 0, 0.5], ["Ga", "2d", 0, 0, 0.5]], "relaxed_in": "r²SCAN", "starting_structure": "a calculated one from the Open Quantum Materials Database"}, "ground_state": {"method": "r²SCAN", "program": "dft", "energy_above_hull_meV_per_atom": 35, "magnetic_order": "antiferromagnetic"}, "notes_on_the_results": {"notes": ["The parameters are for atoms at rest. Velocities are for the γ ray of 73 keV. The splitting has the sign of eQVzz, for the ground level's tabulated quadrupole moment Q of +751 mb (Stone, IAEA, INDC(NDS)-0833, 2021).", "At Ir the calculation gives a contact hyperfine field of zero.", "By Löwdin's projections in the DFT code, Ir's d orbitals hold 7.96 electrons, and dxy + dx²−y² − (dxz + dyz)/2 − dz² is −0.02, with z along the axis of Vzz. These counts move charge from anions to cations, so they compare only between sites with like neighbours, and to about 0.03 electron. A positive imbalance makes Vzz more positive, but uneven p orbitals, which aren't counted, often outweigh it.", "The isomer shift is against Ir metal, from the density at the nucleus by a straight line that is fitted to the measured shifts of 7 sites. So few sites make the known error itself unsure, and five of them are complex ions, which we calculated in salts of our own choice.", "The remaining notes are on the crystal's structure and ground state.", "DFT often gives a metal weak moments that the real one lacks, so this one's may not be real."]}, "run_times": {"this_property": ["r²SCAN single point with electric field gradients (8 atoms, 3,234 k-points, spin-polarised): 1.9 min on 16 vCPUs (Intel Xeon).", "r²SCAN single point with electric field gradients on a coarser k-mesh as a check (8 atoms, 1,440 k-points, spin-polarised): 3.8 min on 4 vCPUs (Intel Xeon).", "r²SCAN single point (8 atoms, 1,764 k-points, spin-polarised): 81 s on 16 vCPUs (AMD EPYC).", "Together these used 67 vCPU-minutes."]}}